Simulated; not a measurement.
{"formula": "SrY2Ge2", "space_group": "P4/mbm", "property": "band gap", "method": {"name": "HSE06, without phonons or spin–orbit coupling", "program": "dft", "known_error": "In our tests HSE06 closed several narrow gaps, of up to 0.3 eV, and an optical one of 0.75 eV. A zero can also be false where the real crystal has a lower symmetry."}, "values": {"band_gap_eV": 0.0}, "structure": {"cell": {"a": 7.794, "c": 4.337}, "sites": [["Y", "4g", 0.1746, 0.6746, 0], ["Sr", "2b", 0, 0, 0.5], ["Ge", "4h", 0.3846, 0.8846, 0.5]], "relaxed_in": "r²SCAN", "starting_structure": "a guess, made by putting other elements into a known structure and scaling its cell"}, "ground_state": {"method": "r²SCAN", "program": "dft", "energy_above_hull_meV_per_atom": 223, "band_gap_eV": 0.0, "magnetic_order": "none"}, "run_times": {"this_property": ["HSE06 single point with band energies (10 atoms, 54 k-points, bands at 9 k-points): 17 s on 16 vCPUs (AMD EPYC)."]}}